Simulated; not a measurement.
{"formula": "Ba2NbWO6", "space_group": "Fm-3m", "property": "Bader charges", "method": {"name": "r²SCAN+U (U = 3 eV on W), with Bader's analysis of the density", "program": "our DFT code", "known_error": "In our tests on over 100 crystals, our DFT code's and VASP's mean charges of an element differed by 0.01 e in the median, and by about 0.3 e at most, in perchlorates, where our DFT code's match a calculation with all the electrons."}, "notes": ["A Bader charge is not an oxidation state: in a salt it's usually smaller, and in an alloy it also counts how the atoms share the space.", "Our own script averages the atoms' charges, and gives any maximum of the density on a bond between two like atoms of a non-metal or metalloid to those atoms.", "The values leave out spin–orbit coupling.", "The remaining notes are on the crystal's structure and ground state.", "The gap in r²SCAN+U may be too narrow, but a U on Mo or W can also open a gap in a crystal that is really a metal.", "The magnetic orders were compared without spin–orbit coupling, which is strong on W, and can change which is lowest.", "r²SCAN+U can choose the wrong magnetic order, or give one to a crystal that really has none."], "caution": "The crystal's structure or ground state is in some doubt; see the notes after the results.", "values": {"mean_charges_e": {"Ba": 1.58, "Nb": 2.76, "W": 2.13, "O": -1.34}, "mean_basin_volumes_Å3": {"Ba": 21.4, "Nb": 9.0, "W": 12.2, "O": 12.5}}, "structure": {"cell": {"a": 8.22}, "sites": [["Ba", "8c", 0.25, 0.25, 0.25], ["Nb", "4a", 0, 0, 0], ["W", "4b", 0.5, 0.5, 0.5], ["O", "24e", 0.2435, 0, 0]], "relaxed_in": "r²SCAN+U (U = 3 eV on W)", "starting_structure": "a calculated one from the Alexandria database"}, "ground_state": {"method": "r²SCAN+U", "program": "our DFT code", "energy_above_hull_meV_per_atom": 30, "magnetic_order": "antiferromagnetic"}, "notes_on_the_results": {"notes": ["The remaining notes are on the crystal's structure and ground state.", "The lowest calculated mixture of competing phases rests on the fitted energy of W, with which that metal's compounds are usually off by 0.1 eV for each of its atoms, and seldom by over 0.3. Alloys and other metal-rich compounds of W are left out in r²SCAN+U, and one of them might lower the mixture."]}, "run_times": {"this_property": ["Our DFT code, r²SCAN+U single point with Bader charges (20 atoms, 150 k-points, spin-polarised): 27 s on 16 vCPUs (AMD EPYC)."]}}